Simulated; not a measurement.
{"formula": "VOF3", "space_group": "Cmc2_1", "property": "band gap", "method": {"name": "HSE06, without phonons or spin–orbit coupling, but for the values that name the coupling", "program": "dft"}, "notes": ["HSE06's band edges were sought on its k-mesh, at points where the ground state's bands lie at or near their edges, and where its own levels pointed to a narrower gap. So a place that symmetry doesn't fix is usually taken from those bands, and is only rough.", "Coordinates of k are in the reciprocal axes of the conventional cell."], "values": {"band_gap_eV": 4.96, "gap_type": "indirect, but nearly direct", "valence_top_at": "near k = (0.5, 0.1, 0)", "conduction_bottom_at": "near k = (0.67, 0.28, 0)", "least_direct_gap_eV": 4.97, "least_direct_gap_at": "near k = (0.6, 0.27, 0)", "band_gap_with_spin_orbit_eV": 4.95}, "structure": {"cell": {"a": 7.868, "b": 5.531, "c": 5.521}, "sites": [["V", "4a", 0, 0.2224, 0], ["O", "4a", 0, 0.0189, 0.2051], ["F", "4a", 0, 0.4925, 0.1669], ["F", "8b", 0.2114, 0.2446, 0.912]], "relaxed_in": "r²SCAN+rVV10", "starting_structure": "a calculated one from the Materials Project"}, "ground_state": {"method": "r²SCAN+rVV10", "program": "dft", "energy_above_hull_meV_per_atom": 12, "band_gap_eV": 3.64, "magnetic_order": "none"}, "notes_on_the_results": {"notes": ["At their nearest, the two edges' k-points lie 0.24 Å⁻¹ apart.", "The gap with spin–orbit coupling is HSE06's, less the 0.01 eV that the coupling takes from the gap in r²SCAN on this structure.", "The remaining notes are on the crystal's structure and ground state.", "The crystal's relaxation began in space group P2_1 with 10 atoms in the primitive cell, and ended within 0.03 Å of the higher symmetry of space group Cmc2_1.", "The crystal lies 12 meV per atom above another structure of this formula, one from our own calculations in space group P2_1/c."], "on_the_method": {"known_error": "In our tests on 35 oxides of early transition metals to which it gave over 4 eV, HSE06's gap was always wider than the measured one, mostly an edge of absorption, by 1.0 eV on average."}}, "run_times": {"this_property": ["HSE06 single point with band energies (10 atoms, 40 k-points, bands at 10 k-points): 21 s on 16 vCPUs (AMD EPYC).", "r²SCAN single point, 2 runs (10 atoms): 8 s (72 k-points) and 16 s (300 k-points) on 4 vCPUs.", "r²SCAN single point with band energies, 3 runs (10 atoms, 72 k-points): from 9 s (bands at 20 k-points) to 22 s (bands at 156 k-points) on 4 vCPUs, summing to 41 s.", "r²SCAN+SOC single point with band energies (10 atoms, 72 k-points, with a search for the band edges over many further k-points): 15 s on 16 vCPUs (AMD EPYC).", "Together these used 14 vCPU-minutes.", "Of these, the runs added for a study of the band edges with spin–orbit coupling (methods run: r²SCAN, r²SCAN+SOC) used 8.3 vCPU-minutes.", "A calculation may also rest on runs that weren't added for it."]}}